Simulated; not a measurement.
{"formula": "C10H13NO6", "space_group": "P1", "property": "band gap", "method": {"name": "HSE06, without phonons or spin–orbit coupling, but for the values that name the coupling", "program": "dft", "known_error": "In our tests on crystals of molecules or rare-gas atoms, HSE06's gap was 2 to 4.6 eV narrower than our G₀W₀'s and 3.8 narrower than one measured band gap, though 0.3 above one edge of absorption."}, "notes": ["Coordinates of k are in the reciprocal axes of the conventional cell."], "structure": {"cell": {"a": 5.978, "b": 7.421, "c": 12.704, "alpha": 88.01, "beta": 77.56, "gamma": 70.21}, "sites": [["C", "1a", 0, 0, 0], ["C", "1a", 0.0026, 0.111, 0.5482], ["C", "1a", 0.0088, 0.9058, 0.5393], ["C", "1a", -0.0009, 0.4847, 0.9053], ["C", "1a", 0.0493, 0.484, 0.7933], ["C", "1a", 0.0688, 0.0053, 0.8884], ["C", "1a", 0.1788, 0.9409, 0.0596], ["C", "1a", 0.1872, 0.4288, 0.9604], ["C", "1a", 0.29, 0.4262, 0.7378], ["C", "1a", 0.3136, 0.9491, 0.8382], ["C", "1a", 0.4244, 0.8835, 0.0106], ["C", "1a", 0.4273, 0.3726, 0.9032], ["C", "1a", 0.4495, 0.2191, 0.2334], ["C", "1a", 0.491, 0.8874, 0.8991], ["C", "1a", 0.4806, 0.3709, 0.7911], ["C", "1a", 0.519, 0.3981, 0.209], ["C", "1a", 0.6124, 0.4501, 0.303], ["C", "1a", 0.6602, 0.6363, 0.2744], ["C", "1a", 0.776, 0.6937, 0.516], ["C", "1a", 0.7929, 0.8947, 0.4974], ["H", "1a", 0.0542, 0.9033, 0.6847], ["H", "1a", 0.1777, 0.828, 0.4812], ["H", "1a", 0.1696, 0.0398, 0.2104], ["H", "1a", 0.1451, 0.4294, 0.0476], ["H", "1a", 0.1897, 0.804, 0.2018], ["H", "1a", 0.1749, 0.5079, 0.2029], ["H", "1a", 0.1926, 0.4766, 0.5905], ["H", "1a", 0.2826, 0.5251, 0.3965], ["H", "1a", 0.3685, 0.9549, 0.7516], ["H", "1a", 0.4403, 0.2867, 0.5868], ["H", "1a", 0.4526, 0.5112, 0.5928], ["H", "1a", 0.4741, -0.0436, 0.5854], ["H", "1a", 0.5609, 0.8354, 0.0593], ["H", "1a", 0.5376, 0.9084, 0.2972], ["H", "1a", 0.575, 0.3291, 0.9457], ["H", "1a", 0.6655, 0.3693, 0.136], ["H", "1a", 0.6674, 0.3263, 0.7454], ["H", "1a", 0.6817, 0.8434, 0.8593], ["H", "1a", 0.7866, 0.3408, 0.3067], ["H", "1a", 0.8227, 0.919, 0.4107], ["H", "1a", 0.8096, 0.0411, 0.0402], ["H", "1a", 0.8116, 0.5298, 0.9497], ["H", "1a", 0.904, 0.5287, 0.7494], ["H", "1a", 0.9227, 0.9829, 0.2034], ["H", "1a", 0.9549, 0.3486, 0.4725], ["H", "1a", 0.9298, 0.0567, 0.8414], ["O", "1a", 0.007, 0.8234, 0.6412], ["O", "1a", 0.0412, 0.1698, 0.6291], ["O", "1a", 0.2364, 0.2332, 0.2326], ["O", "1a", 0.3145, 0.5524, 0.1934], ["O", "1a", 0.4509, 0.458, 0.4017], ["O", "1a", 0.4949, 0.7895, 0.3272], ["O", "1a", 0.5726, 0.0325, 0.5514], ["O", "1a", 0.5856, 0.6853, 0.5759], ["O", "1a", 0.6145, 0.0695, 0.2521], ["O", "1a", 0.8328, 0.6407, 0.2035], ["O", "1a", 0.9571, 0.2103, 0.4639], ["O", "1a", 0.959, 0.5539, 0.4702], ["N", "1a", 0.1107, 0.9407, 0.1766], ["N", "1a", 0.3472, 0.4243, 0.6203]], "relaxed_in": "r²SCAN+rVV10", "starting_structure": "a measured one from the Crystallography Open Database"}, "values": {"band_gap_eV": 5.41, "gap_type": "indirect", "valence_top_at": "zone-boundary point k = (0.5, 0, 0)", "conduction_bottom_at": "zone-boundary point k = (0, 0, 0.5)", "least_direct_gap_eV": 5.5, "least_direct_gap_at": "zone-boundary point k = (0.5, 0, 0)", "band_gap_with_spin_orbit_eV": 5.41}, "ground_state": {"method": "r²SCAN+rVV10", "program": "dft", "energy_above_hull_meV_per_atom": 175, "band_gap_eV": 4.62, "magnetic_order": "none"}, "notes_on_the_results": {"notes": ["Spin–orbit coupling doesn't change the gap in r²SCAN on this structure, and so is taken not to change HSE06's."]}, "run_times": {"this_property": ["HSE06 single point with band energies (60 atoms, 12 k-points, bands at 8 k-points): 52 s on 16 vCPUs (AMD EPYC).", "r²SCAN single point, 2 runs (60 atoms): 11 s (24 k-points) and 39 s (100 k-points) on 16 vCPUs (AMD EPYC).", "r²SCAN single point with band energies, 2 runs (60 atoms, 24 k-points): 35 s (bands at 68 k-points) and 52 s (bands at 113 k-points) on 16 vCPUs (AMD EPYC).", "r²SCAN+SOC single point with band energies (60 atoms, 24 k-points, with a search for the band edges over many further k-points): 3.5 min on 16 vCPUs (Intel Xeon).", "Together these used 1.8 vCPU-hours.", "Of these, the runs added for a study of the band edges with spin–orbit coupling (methods run: r²SCAN, r²SCAN+SOC) used 92 vCPU-minutes.", "A calculation may also rest on runs that weren't added for it."]}}